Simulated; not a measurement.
{"formula": "GdOsIrSi2", "space_group": "I-4m2", "property": "band gap", "method": {"name": "HSE06, without phonons or spin–orbit coupling", "program": "dft", "known_error": "In our tests HSE06 closed several narrow gaps, of up to 0.3 eV, and an optical one of 0.75 eV. A zero can also be false where the real crystal has a lower symmetry."}, "notes": ["The remaining notes are on the crystal's structure and ground state.", "r²SCAN can choose the wrong magnetic order in a metal."], "values": {"band_gap_eV": 0.0}, "structure": {"cell": {"a": 4.136, "c": 9.777}, "sites": [["Gd", "2a", 0, 0, 0], ["Os", "2c", 0, 0.5, 0.25], ["Ir", "2d", 0, 0.5, 0.75], ["Si", "4e", 0, 0, 0.3723]], "relaxed_in": "r²SCAN", "starting_structure": "a calculated one from the Open Quantum Materials Database"}, "ground_state": {"method": "r²SCAN", "program": "dft", "energy_above_hull_meV_per_atom": 0, "band_gap_eV": 0.0, "band_gap_with_spin_orbit_eV": 0.0, "magnetic_order": "antiferromagnetic"}, "run_times": {"this_property": ["HSE06 single point with band energies, 2 runs (10 atoms, 120 k-points, bands at 7 k-points, spin-polarised): 90 s to 2.1 min each on 16 vCPUs (Intel Xeon).", "PBEsol+U single point, 2 runs (10 atoms, 25 k-points, spin-polarised): 8 to 20 s each on 4 vCPUs (Intel Xeon).", "PBEsol+U search for the lowest filling of the orbitals (10 atoms, 25 k-points, spin-polarised, light settings): 20 s on 4 vCPUs (Intel Xeon).", "Together these used 61 vCPU-minutes."]}}